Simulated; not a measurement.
{"formula": "Ca2RhAg", "space_group": "P4/mmm", "property": "relaxed structure and formation energy", "method": {"name": "r²SCAN", "program": "dft", "known_error": "On alloys and other crystals with few anions or none in our tests, it missed measured formation enthalpies by 0.05 eV per atom and volumes by 1.5% on average. Its competing phases and elements may have used any of our builds. Put on one zero, their energies agreed within 0.13 meV per atom in nine of ten, but about one magnetic run in fifty ended in another state."}, "notes": ["A learned potential took the relaxation's first steps, and DFT finished it. No distortion of lower symmetry was looked for, except any that an order of spins or orbitals brings, so the crystal may be unstable against one.", "The hull is built from a list of measured and predicted phases of these elements, in the same method. Most of those were relaxed by a learned potential and then loosely by DFT, which in a few left the potential's cell as it was.", "In our tests the cohesive energies of 22 transition metals missed by 0.4 eV per atom on average, and a compound carries its elements' errors in proportion.", "The states at the Fermi level are averaged over about 0.1 eV.", "The formation energy is relative to fcc Ca, fcc Rh and fcc Ag."], "structure": {"cell": {"a": 5.041, "c": 3.455}, "sites": [["Ca", "2e", 0, 0.5, 0.5], ["Rh", "1a", 0, 0, 0], ["Ag", "1c", 0.5, 0.5, 0]], "relaxed_in": "r²SCAN", "before_relaxation": {"source": "a calculated one from the Alexandria database", "space_group": "P4/mmm", "cell": {"a": 5.052, "c": 3.519}, "sites": [["Ca", "2e", 0, 0.5, 0.5], ["Rh", "1a", 0, 0, 0], ["Ag", "1c", 0.5, 0.5, 0]]}}, "values": {"formation_energy_eV_per_atom": -0.282, "energy_above_hull_meV_per_atom": 73, "cohesive_energy_eV_per_atom": 3.4, "band_gap_eV": 0.0, "states_at_fermi_level_per_eV_per_atom": 0.32, "unenhanced_sommerfeld_coefficient_mJ_per_K2_per_mol_of_atoms": 0.76, "density_g_per_cm3": 5.5, "volume_Å3_per_atom": 21.95, "magnetic_order": "none", "dimensions_of_bonding": 3, "is_polar": false, "nearest_neighbours_Å": {"Ca–Ag": 3.06, "Ca–Rh": 3.06}, "neighbours": {"Ca": "4 Rh at 3.06 Å, 4 Ag at 3.06 Å and 6 Ca (2 at 3.46 and 4 at 3.56 Å)", "Rh": "8 Ca at 3.06 Å, 2 Rh at 3.46 Å and 4 Ag at 3.56 Å", "Ag": "8 Ca at 3.06 Å, 2 Ag at 3.46 Å and 4 Rh at 3.56 Å"}, "lowest_mixture_of_other_formulas": [{"formula": "CaAg", "space_group": "Pnma", "share_of_atoms": 0.417, "formation_energy_eV_per_atom": -0.308, "structure_is_by_analogy": true}, {"formula": "Ca5Rh2Ag", "space_group": "I4/mcm", "share_of_atoms": 0.333, "formation_energy_eV_per_atom": -0.346, "structure_is_by_analogy": true}, {"formula": "CaRh2", "space_group": "P6_3/mmc", "share_of_atoms": 0.25, "formation_energy_eV_per_atom": -0.448, "structure_is_by_analogy": true}], "energy_above_that_mixture_meV_per_atom": 73}, "notes_on_the_results": {"notes": ["Another structure of this formula, one from Alexandria in space group P4/mmm too but with its atoms arranged differently, lies 49 meV per atom below the crystal. That structure has a formation energy of −0.331 eV per atom and 22.1 Å³ per atom, and is listed with 4 atoms in its primitive cell. On its own mesh of k-points, that structure's gap is zero in r²SCAN.", "The CaAg in the mixture lies 2 meV per atom below a measured form, which is in space group Cmcm (COD 1509163).", "No lower state came from starting with parallel or opposed spins."]}, "run_times": {"relaxation_and_ground_state": ["The learned potential PET-MAD, first guess at the structure, which DFT may not use (4 atoms): 19 s on 4 vCPUs (AMD EPYC).", "r²SCAN single point, 12 runs: from 4 s (4 atoms, 350 k-points, light settings) to 20 s (8 atoms, 192 k-points, spin-polarised, light settings) on 4 vCPUs, summing to 2.1 min.", "r²SCAN relaxation (4 atoms, 432 k-points, 4 steps): 15 s on 4 vCPUs (Intel Xeon).", "r²SCAN relaxation (4 atoms, 2,420 k-points, 6 steps): 16 s on 16 vCPUs (Intel Xeon).", "r²SCAN single point with band energies (4 atoms, 504 k-points, bands at 243 k-points): 9 s on 4 vCPUs (Intel Xeon).", "Together these used 16 vCPU-minutes."]}}